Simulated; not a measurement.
{"formula": "Y4O", "space_group": "Pm-3m", "property": "Bader charges", "method": {"name": "r²SCAN, with Bader's analysis of the density", "program": "our DFT code", "known_error": "In our tests on over 100 crystals, our DFT code's and VASP's mean charges of an element differed by 0.01 e in the median, and by about 0.3 e at most, in perchlorates, where our DFT code's match a calculation with all the electrons."}, "notes": ["Sites are numbered by element in the order of the structure's list, and are given only where an element's atoms differ by 0.05 e or more.", "A Bader charge is not an oxidation state: in a salt it's usually smaller, and in an alloy it also counts how the atoms share the space.", "Our own script averages the atoms' charges, and gives any maximum of the density on a bond between two like atoms of a non-metal or metalloid to those atoms.", "Electrons between the atoms, as in an electride, count as an atom's unless the density has a maximum there.", "The remaining notes are on the crystal's structure and ground state.", "r²SCAN can give a metal moments that are too large, or that the real one lacks, and can choose the wrong order."], "caution": "The crystal's structure or ground state is in some doubt; see the notes after the results.", "structure": {"cell": {"a": 5.001}, "sites": [["Y", "1a", 0, 0, 0], ["Y", "3c", 0, 0.5, 0.5], ["O", "1b", 0.5, 0.5, 0.5]], "relaxed_in": "r²SCAN", "starting_structure": "a calculated one from the Alexandria database"}, "values": {"mean_charges_e": {"Y": 0.4, "O": -1.6}, "charges_of_unlike_sites_e": {"Y1": -0.08, "Y2": 0.56}, "mean_basin_volumes_Å3": {"Y": 27.6, "O": 14.6}}, "ground_state": {"method": "r²SCAN", "program": "our DFT code", "energy_above_hull_meV_per_atom": 146, "magnetic_order": "antiferromagnetic"}, "notes_on_the_results": {"notes": ["The remaining notes are on the crystal's structure and ground state.", "In its magnetic order, a distortion strains the crystal by up to 2.6%, which is averaged out in the structure that is given."]}, "run_times": {"this_property": ["Our DFT code, r²SCAN single point with Bader charges (10 atoms, 384 k-points, spin-polarised): 24 s on 16 vCPUs (AMD EPYC)."]}}